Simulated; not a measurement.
{"formula": "Zn2Si2AsP3", "space_group": "C2", "property": "point defect", "of": {"defect": "Nb on Si's site"}, "method": {"name": "r²SCAN supercell at one k-point, searched from several starting structures in PBEsol, corrected for its size, and set against HSE06's band edges", "program": "VASP 6.6.1, with our DFT code for the band edges and the permittivity, and pydefect 0.10.1 for the correction", "known_error": "Twenty donors' levels were 0.15 eV from measured ones on average, but the seven deeper than 0.1 eV were 0.4 off and the worst 1.4; formation energies were 0.5 eV off for Schottky and Frenkel pairs, nearly all in halides, and a like calculation of neutral oxygen vacancies was 0.8 eV off."}, "notes": ["Charges from +1 to −3 were calculated, in a supercell of 48 atoms whose images lie 10.1 Å apart. There, at one k-point, VASP relaxed 18 defect structures with PBEsol, and then, with r²SCAN, the best at each charge that the defect held. A relaxation stops, often at its first step in the second functional, once it is predicted to gain under 4 meV more in the first or 8 meV in the second, and that gain is counted. One that runs out of steps may have up to 50 meV left. The size correction (after Kumagai and Oba) uses a static permittivity of 11.5 to 11.6 by axis.", "Where Nb has a partly filled d or f shell, its levels are less sure, since r²SCAN misplaces such a shell.", "Each charge's spin was chosen in PBEsol, at a k-point that splits degenerate levels, so a higher one may be the true one. Only the nearest neighbours are listed, so longer bonds may be left out.", "The remaining notes are on the crystal's structure and ground state.", "The gap in r²SCAN is typically 20 to 30% too narrow, by our tests."], "caution": "Some of these results are doubtful; see the notes after them.", "structure": {"cell": {"a": 11.867, "b": 5.424, "c": 5.443, "beta": 116.99}, "sites": [["Zn", "4c", 0.1287, 0, 0.8704], ["Si", "4c", 0.1269, 0.5136, 0.3824], ["As", "2a", 0, 0.2698, 0], ["P", "2b", 0, 0.7427, 0.5], ["P", "4c", 0.2499, 0.7595, 0.268]], "relaxed_in": "r²SCAN", "starting_structure": "a calculated one from the Materials Project"}, "values": {"host_band_gap_eV": 1.9, "stable_charges": [1, 0, -1], "transition_levels": [{"charges": "+1/0", "above_valence_band_eV": 0.68, "below_conduction_band_eV": 1.21}, {"charges": "0/-1", "above_valence_band_eV": 1.45, "below_conduction_band_eV": 0.45}], "formation_energy_with_fermi_level_at_valence_band_top_eV": {"+1": 1.59, "0": 2.27, "-1": 3.73, "-2": 6.27}, "formation_energy_with_fermi_level_in_mid_gap_eV": 2.27, "growth_for_these_energies": {"favours_the_defect": "most", "chemical_potentials_from_elements_at_0_K_eV": {"Nb": -1.74, "Si": -0.45}, "in_equilibrium_with": ["solid ZnSiP₂ from the Materials Project", "solid Zn₃As₂ from the Materials Project", "solid ZnAs₂ from the Materials Project", "solid NbP from the Materials Project"]}, "unpaired_electrons": {"+1": 0, "0": 1, "-1": 2}, "capture_of_a_carrier": {"charge_before": 1, "captures": "electron", "zero_phonon_line_eV": 1.21, "relaxation_energy_eV": 0.08, "mean_phonon_energy_meV": null, "huang_rhys_factor": null, "classical_barrier_to_nonradiative_capture_eV": null, "emission_peak_if_radiative_eV": 1.13, "emission_width_at_300_K_eV": 0.16}}, "ground_state": {"method": "r²SCAN", "program": "our DFT code", "energy_above_hull_meV_per_atom": 4, "magnetic_order": "none"}, "notes_on_the_results": {"notes": ["Aligned by the mean electrostatic potential, HSE06's valence-band top lies 0.30 eV below r²SCAN's, and its conduction-band bottom 0.10 eV above r²SCAN's, whose gap is 1.50 eV with the supercell's settings. Unless it is said below, a deep level stays put while those edges move, so its depth changes by that edge's shift.", "At a charge of +1, it has 3 P at 2.40 Å and 1 As at 2.48 Å, where Si had 3 P at 2.26 Å and 1 As at 2.35 Å. At a charge of 0, with one unpaired electron and 83% of the atoms' spin on one Nb, it has 3 P at 2.42 Å and 1 As at 2.50 Å, where Si had 3 P at 2.26 Å and 1 As at 2.35 Å. At a charge of −1, with two unpaired electrons and 83% of the atoms' spin on one Nb, it has 3 P at 2.45 Å and 1 As at 2.52 Å, where Si had 3 P at 2.26 Å and 1 As at 2.35 Å.", "These energies put the crystal 4 meV per atom above its competing phases, which is within the functional's error, so the chemical potentials are those at which those phases coexist.", "At a charge of +1 the defect can capture an electron from the conduction-band bottom, which frees 1.21 eV. The atoms then move, by 1.2 amu^½ Å in mass-weighted distance, and give 0.08 eV to phonons, so the emission peaks at 1.13 eV. Of that relaxation, 0.03 eV is the correction for the cell's size, mostly for the ions' polarisation beyond it. The motion and its forces are only those within the cell. They relax too little within the cell for the phonons' energy to be told from noise, but by a classical estimate the band is 0.16 eV wide at half its height at 300 K. As it came, that energy is 34 meV, for a Huang–Rhys factor of 2.5, which is only for information. The two states' parabolas cross 3.8 eV up, which is the classical barrier to capture without light. Any error in HSE06's gap passes into these energies. With so little relaxation the barrier can't be told from noise either. In our tests in GaN, this method's emission peaks were 0.15 to 0.9 eV too low.", "With the Fermi level at the valence-band top, the formation energy is 9.28 eV at a charge of −3. By these runs that charge is never stable, and in a larger cell the defect may not keep it."]}, "run_times": {"this_property": ["Our DFT code, r²SCAN single point (8 atoms, 60 k-points): 5 s on 4 vCPUs (Intel Xeon).", "Our DFT code, HSE06 single point with band energies (8 atoms, 5×5×5 k-mesh, bands at 3 k-points): 59 s on 16 vCPUs (Intel Xeon).", "Our DFT code, r²SCAN single point with band energies (8 atoms, 128 k-points, bands at 4 k-points): 8 s on 4 vCPUs (Intel Xeon).", "Our DFT code, r²SCAN DFPT Γ-point phonons, permittivity and Born charges with their ground state (8 atoms, 128 k-points, 320-point k-mesh for the field's response in a reduced basis): 3.0 min on 16 vCPUs (Intel Xeon).", "pydefect, finite-size charge corrections, 21 runs: 1 to 2 s each on 4 vCPUs, summing to 41 s.", "Its runs, timed or not, include those on the perfect crystal, and any on an element, but not those behind its hull of competing phases."]}}